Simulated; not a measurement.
{"formula": "HgTeF6", "space_group": "P-31c", "property": "band gap", "method": {"name": "HSE06, without phonons or spin–orbit coupling, but for the values that name the coupling", "program": "dft", "known_error": "In our tests on 150 semiconductors to which it gave 1 to 4 eV, HSE06 missed the measured gap by 0.3 eV on average, and was up to about 1 eV too narrow in ionic ones."}, "notes": ["HSE06's band edges were sought on its k-mesh, at points where the ground state's bands lie at or near their edges, and where its own levels pointed to a narrower gap. So a place that symmetry doesn't fix is usually taken from those bands, and is only rough.", "The change that spin–orbit coupling makes to the gap is from HSE06 made self-consistent with it.", "In our tests on 16 gaps under 4 eV, HSE06 with the coupling was 0.2 eV narrower than measured on average, and it can be 1 eV narrower in an ionic crystal.", "Coordinates of k are in the reciprocal axes of the conventional cell."], "structure": {"cell": {"a": 5.386, "c": 10.709}, "sites": [["Hg", "2c", "1/3", "2/3", 0.25], ["Te", "2b", 0, 0, 0], ["F", "12i", 0.0165, 0.3172, 0.1151]], "relaxed_in": "r²SCAN", "starting_structure": "a calculated one from the Alexandria database"}, "values": {"band_gap_eV": 2.89, "gap_type": "indirect", "valence_top_at": "near k = (0.65, −0.31, 0.37)", "conduction_bottom_at": "M", "least_direct_gap_eV": 3.13, "least_direct_gap_at": "M", "band_gap_with_spin_orbit_eV": 2.84, "least_direct_gap_with_spin_orbit_eV": 3.08}, "ground_state": {"method": "r²SCAN", "program": "dft", "energy_above_hull_meV_per_atom": 111, "band_gap_eV": 1.94, "band_gap_with_spin_orbit_eV": 1.9, "magnetic_order": "none"}, "run_times": {"this_property": ["HSE06 single point with band energies, 2 runs (16 atoms, bands at 2 k-points): 22 s (18 k-points) and 44 s (48 k-points) on 16 vCPUs (Intel Xeon).", "HSE06+SOC single point with band energies (16 atoms, 18 k-points, bands at 2 k-points): 3.9 min on 16 vCPUs (Intel Xeon).", "Together these used 81 vCPU-minutes."]}}